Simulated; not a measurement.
{"formula": "Mg2GeSe4", "space_group": "Pnma", "property": "an insulator's gap by GW with its levels iterated, and r²SCAN's screening held", "method": {"name": "evGW₀, starting from the crystal as relaxed in r²SCAN", "program": "VASP 6.6.1; our DFT code", "as_run": ["evGW₀, by VASP on top of our DFT code's G₀W₀, on the structure that r²SCAN relaxed in our DFT code, without spin–orbit coupling or phonons. The levels in G are iterated, while the orbitals and the screening stay r²SCAN's."], "by_quantity": ["band gap, least direct gap: evGW₀"], "in_general": "The quasiparticle levels are put back into the Green's function until they reproduce themselves, while the orbitals and the screening stay r²SCAN's. That suits s and p semiconductors, and fails where r²SCAN's bands are poor. Spin–orbit coupling and phonons are left out. On nine simple solids it missed measured gaps, with phonons' effect removed, by 0.1 eV on average and 0.4 at worst. Our DFT code calculates the first step and VASP the further cycles. Our own scripts extrapolate the first step in plane waves and k-points, add the cycles' change, and interpolate onto denser bands."}, "notes": ["evGW₀, by VASP on top of our DFT code's G₀W₀, on the structure that r²SCAN relaxed in our DFT code, without spin–orbit coupling or phonons. The levels in G are iterated, while the orbitals and the screening stay r²SCAN's.", "Convergence: the first step is our DFT code's, extrapolated in its k-mesh and basis, with a remainder that is fitted to higher cutoffs in small cells. What the cycles add to it is VASP's, on 2 k-points with the screening cut off at 100 eV. The numerical error is about ±0.13 eV, its largest part from interpolating between the mesh's k-points."], "values": {"band_gap_by_evGW₀_in_eV": 3.21, "least_direct_gap_by_evGW₀_in_eV": 3.34}, "structure": {"cell": {"a": 13.503, "b": 7.856, "c": 6.341}, "sites": [["Mg", "4a", 0, 0, 0], ["Mg", "4c", 0.2312, 0.25, 0.4968], ["Ge", "4c", 0.4116, 0.25, 0.9108], ["Se", "4c", 0.0709, 0.25, 0.748], ["Se", "4c", 0.4073, 0.25, 0.2787], ["Se", "8d", 0.168, 0.5157, 0.2458]], "relaxed_in": "r²SCAN", "starting_structure": "a calculated one from the Materials Project"}, "notes_on_the_results": {"notes": ["Band gap by evGW₀: 3.21 eV, indirect, from Γ to a point near k = (0, 0, 0.33). The least direct gap is 3.34 eV, at a point near k = (0, 0, 0.3). Here k is in the reciprocal axes of the conventional cell.", "Between the two edge states r²SCAN gives a gap of 1.87 eV, one step of GW from it gives 3.03 and evGW₀ gives 3.21.", "One step keeps only the share Z of the correction, 0.78 at the top and 0.80 at the bottom, and iterating the levels restores part of the rest."], "on_the_method": {"caveats": ["The numerical error is about ±0.13 eV, its largest part from interpolating between the mesh's k-points."], "uncertainty_of_the_calculation": {"band gap": "0.13 eV"}}}, "run_times": {"this_calculation": ["Our DFT code, G₀W₀@r²SCAN quasiparticle energies with their ground state, 4 runs (28 atoms): from 29 s (4 k-points, 1,723 bands, 100 eV screening cutoff) to 96 s (2 k-points, 3,433 bands, 165 eV screening cutoff) on 16 vCPUs (AMD EPYC), summing to 4.6 min.", "Our DFT code, G₀W₀@r²SCAN quasiparticle energies with their ground state (28 atoms, 2 k-points, 1,723 bands, 100 eV screening cutoff): 48 s on 4 vCPUs (AMD EPYC).", "Our DFT code, G₀W₀@r²SCAN quasiparticle energies with their ground state (28 atoms, 2 k-points, 6,599 bands, 260 eV screening cutoff): 6.9 min on 60 vCPUs (AMD EPYC).", "Our DFT code, r²SCAN single point with band energies (28 atoms, 18 k-points, bands at 2 k-points): 15 s on 4 vCPUs (AMD EPYC)."]}}